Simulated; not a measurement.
{"formula": "CsCo2AsBr8", "space_group": "R-3", "property": "Bader charges", "method": {"name": "r²SCAN+U+rVV10 (U = 2.3 eV on Co), with Bader's analysis of the density", "program": "our DFT code", "known_error": "In our tests on over 100 crystals, our DFT code's and VASP's mean charges of an element differed by 0.01 e in the median, and by about 0.3 e at most, in perchlorates, where our DFT code's match a calculation with all the electrons."}, "notes": ["Sites are numbered by element in the order of the structure's list, and are given only where an element's atoms differ by 0.05 e or more.", "A Bader charge is not an oxidation state: in a salt it's usually smaller, and in an alloy it also counts how the atoms share the space.", "Our own script averages the atoms' charges, and gives any maximum of the density on a bond between two like atoms of a non-metal or metalloid to those atoms.", "The remaining notes are on the crystal's structure and ground state.", "In our tests on five chlorides and bromides, the gap in r²SCAN with a U was up to 1.5 eV too narrow.", "r²SCAN+U+rVV10 can choose the wrong magnetic order, or give one to a crystal that really has none."], "structure": {"cell": {"a": 6.634, "c": 28.667}, "sites": [["Cs", "3a", 0, 0, 0], ["Co", "6c", 0, 0, 0.2448], ["As", "3b", 0, 0, 0.5], ["Br", "6c", 0, 0, 0.3265], ["Br", "18f", 0.0209, 0.3368, 0.5537]], "relaxed_in": "r²SCAN+U+rVV10 (U = 2.3 eV on Co)", "starting_structure": "a calculated one from the Alexandria database"}, "values": {"mean_charges_e": {"Cs": 0.86, "Co": 1.08, "As": 1.07, "Br": -0.51}, "charges_of_unlike_sites_e": {"Br1": -0.61, "Br2": -0.48}, "mean_basin_volumes_Å3": {"Cs": 38.6, "Co": 14.0, "As": 16.0, "Br": 35.2}}, "ground_state": {"method": "r²SCAN+U+rVV10", "program": "our DFT code", "energy_above_hull_meV_per_atom": 83, "magnetic_order": "antiferromagnetic"}, "run_times": {"this_property": ["Our DFT code, r²SCAN+U+rVV10 single point with Bader charges (12 atoms, 108 k-points, spin-polarised): 65 s on 16 vCPUs (Intel Xeon)."]}}